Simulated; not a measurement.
{"formula": "La3MgO", "space_group": "Pm-3m", "property": "electron–phonon coupling and superconductivity", "method": {"name": "Harmonic phonons and their coupling to the electrons by linear response in r²SCAN, without spin–orbit coupling, and then the isotropic Eliashberg equations, with an assumed μ* of 0.13, the conventional value (arXiv:cond-mat/9604124), which we take at the phonons' root mean square energy", "program": "dft", "known_error": "In our tests on 39 superconductors it gave 0.3 to 5.5 times the measured transition temperature, and typically 1.3 times, on 20 its λ was typically 1.5 times the value inferred from experiment, and a few metals that hardly superconduct, or don't, got transitions of up to 12 K."}, "notes": ["The mesh of phonons stands for a supercell 15 Å wide. The electrons' smearing of 0.4 eV, with which the phonons were calculated, can hide a weak charge-density wave. For the sums over the Fermi surface, the phonons and their coupling were interpolated onto a much denser mesh.", "Our own script gets the gap at 0 K, which is Δ and not 2Δ, from the isotropic transition by Mitrović's fit, the coherence length from that gap, and the penetration depth from λ and the plasma energy, as means over directions for a crystal without defects."], "caution": "Some of these results are doubtful; see the notes after them.", "values": {"electron_phonon_coupling_lambda": 0.44, "lambda_by_the_element_that_moves": {"La": 0.37, "Mg": 0.04, "O": 0.03}, "three_lowest_branches_share_of_lambda_percent": 27, "most_strongly_coupled_share_of_the_zone_that_gives_half_of_lambda_percent": 46, "superconducting_temperature_K": 0.43, "superconducting_temperature_at_other_mu_star_K": {"0.10": 0.85, "0.16": 0.18}, "superconducting_temperature_anisotropic_K": 0.48, "superconducting_temperature_by_mcmillans_formula_K": 0.49, "superconducting_temperature_by_allen_and_dynes_formula_K": 0.5, "superconducting_gap_meV": 0.066, "london_penetration_depth_nm": 54, "coherence_length_nm": 1200, "sommerfeld_coefficient_with_phonon_enhancement_mJ_per_K2_per_mol_of_formula_units": 12, "states_of_both_spins_at_fermi_level_per_eV_per_atom": 0.71, "plasma_energy_eV": 4.4, "root_mean_square_fermi_speed_1e6_m_per_s": 0.53, "coupling_weighted_logarithmic_mean_phonon_energy_meV": 12, "coupling_weighted_root_mean_square_phonon_energy_meV": 16, "lambda_times_mean_square_phonon_energy_meV2": 110, "phonon_energy_below_which_half_of_lambda_lies_meV": 10, "highest_phonon_energy_meV": 42}, "structure": {"cell": {"a": 5.1}, "sites": [["La", "3c", 0, 0.5, 0.5], ["Mg", "1a", 0, 0, 0], ["O", "1b", 0.5, 0.5, 0.5]], "relaxed_in": "r²SCAN+rVV10", "starting_structure": "a calculated one from the Alexandria database"}, "ground_state": {"method": "r²SCAN+rVV10", "program": "dft", "energy_above_hull_meV_per_atom": 0, "magnetic_order": "none"}, "notes_on_the_results": {"notes": ["The values aren't for the structure given, but for the one to which it relaxes again in r²SCAN without dispersion forces, where its volume is 1.4% larger.", "The anisotropic transition temperature is from equations that let the gap vary over the Fermi surface, and follow the density of states away from the Fermi level. At a quarter of that temperature, the middle 90% of the states at the Fermi level have gaps of 0.053 to 0.083 meV, a spread of 42% of their mean. With a transition under 1 K, that spread is unsure, and isn't among the values.", "With an eighth of the points on the mesh for the Fermi surface, λ comes out within 1%, and the transition within 0.1 K. The full mesh's density of states is within 3% of the converged one. The phonons' own mesh wasn't refined. The phonons were calculated directly at none of the wavevectors that would double the primitive cell, so an instability there could be missed."]}, "run_times": {"this_property": ["r²SCAN single point, 2 runs (5 atoms): 7 s (5×5×5 k-mesh) and 12 s (686 k-points) on 4 vCPUs.", "r²SCAN relaxation (5 atoms, 250 k-points, 4 steps): 9 s on 4 vCPUs (Intel Xeon Platinum 8175M).", "r²SCAN DFPT electron–phonon coupling with its ground state, Boltzmann resistivity and Eliashberg equations (5 atoms, 6×6×6 k-mesh, 3×3×3 q-mesh, 16×16×16 fine k- and q-mesh): 4.4 min on 16 vCPUs (AMD EPYC).", "Together these used 73 vCPU-minutes."]}}